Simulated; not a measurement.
{"formula": "Sr3Zr2O7", "space_group": "I4/mmm", "property": "phonon spectrum", "method": {"name": "harmonic phonons by finite displacements in r²SCAN", "program": "Our DFT code for the forces and phonopy 4.13 for the interpolation, with our own scripts for the force constants and sums", "known_error": "In our tests of r²SCAN, 11 of 136 crystals with a measured structure had an imaginary mode, and in 7 crystals whose lowest mode was at 20i to 73i cm⁻¹, VASP's lay within 9 cm⁻¹ of it."}, "notes": ["The force constants are from frozen waves at 10 distinct wavevectors, on a superlattice that is at least 11 Å across.", "The LO–TO splitting is from Born charges and ε∞ found by perturbation theory in our DFT code with r²SCAN.", "The optical frequencies at Γ are without the shift of the longitudinal modes.", "The zone's boundary is listed only where a wave doubles the cell.", "The dispersion's lines are in the reciprocal axes of the conventional cell, and run from Γ up to the wave that doubles the primitive cell. At ζ = 0 the longitudinal modes have their shift for that direction.", "A negative frequency is an imaginary one.", "Wavevectors q are in the reciprocal axes of the conventional cell.", "The remaining notes are on the crystal's structure and ground state.", "The gap in r²SCAN is typically 20 to 30% too narrow, by our tests."], "caution": "Some of these results are doubtful; see the notes after them.", "values": {"has_imaginary_modes": true, "most_imaginary_frequency_cm-1": -146, "most_imaginary_at": "q = (1/2, 1/2, 0)", "highest_frequency_cm-1": 845, "optical_frequencies_at_gamma_cm-1": [-32, -32, 46, 46, 50, 50, 97, 97, 119, 136, 136, 170, 184, 184, 185, 189, 189, 202, 202, 205, 218, 218, 225, 225, 277, 407, 506, 573, 573, 578, 578, 613, 724], "highest_longitudinal_frequency_at_gamma_cm-1": 745, "frequencies_at_zone_boundary_cm-1": {"q = (1/2, 1/2, 0)": [-146, -145, -139, -120, -91, -30, -30, 11, 82, 85, 96, 114, 134, 146, 172, 177, 194, 222, 266, 301, 310, 341, 344, 354, 355, 378, 378, 380, 392, 498, 520, 568, 620, 625, 836, 845], "q = (1/2, 0, 1/2)": [-117, 52, 53, 64, 76, 79, 83, 91, 99, 111, 125, 134, 153, 168, 187, 191, 195, 195, 209, 222, 226, 251, 252, 271, 319, 337, 370, 389, 424, 516, 540, 564, 568, 585, 791, 804], "q = (0, 0, 1)": [-27, -27, 34, 34, 49, 49, 67, 67, 88, 88, 99, 115, 141, 149, 149, 157, 157, 188, 190, 203, 203, 206, 213, 216, 216, 233, 233, 382, 409, 573, 573, 578, 578, 611, 681, 744]}, "dispersion_cm-1": {"(ζ, 0, 0)": {"ζ = 0": [-32, 0, 0, 0, 38, 46, 50, 50, 97, 97, 119, 122, 136, 147, 170, 184, 184, 185, 189, 189, 202, 205, 215, 218, 218, 225, 277, 367, 407, 506, 573, 573, 578, 613, 724, 745], "ζ = 1/2": [-117, 52, 58, 58, 67, 76, 83, 99, 99, 121, 129, 134, 140, 170, 184, 187, 191, 205, 209, 226, 230, 251, 252, 264, 324, 334, 371, 387, 424, 516, 540, 564, 568, 585, 791, 804], "ζ = 1": [-27, -27, 34, 34, 49, 49, 67, 67, 88, 88, 99, 115, 141, 149, 149, 157, 157, 188, 190, 203, 203, 206, 213, 216, 216, 233, 233, 382, 409, 573, 573, 578, 578, 611, 681, 744]}, "(ζ, ζ, 0)": {"ζ = 0": [-32, 0, 0, 0, 38, 46, 50, 50, 97, 97, 119, 122, 136, 147, 170, 184, 184, 185, 189, 189, 202, 205, 215, 218, 218, 225, 277, 367, 407, 506, 573, 573, 578, 613, 724, 745], "ζ = 1/4": [-81, -18, 24, 42, 58, 65, 68, 80, 83, 96, 96, 98, 111, 134, 142, 153, 206, 209, 247, 257, 259, 265, 284, 290, 300, 327, 346, 377, 405, 501, 556, 575, 601, 605, 801, 806], "ζ = 1/2": [-146, -145, -139, -120, -91, -30, -30, 11, 82, 85, 96, 114, 134, 146, 172, 177, 194, 222, 266, 301, 310, 341, 344, 354, 355, 378, 378, 380, 392, 498, 520, 568, 620, 625, 836, 845]}, "(0, 0, ζ)": {"ζ = 0": [-32, -32, 0, 0, 0, 46, 46, 50, 50, 97, 97, 136, 136, 141, 184, 184, 185, 187, 189, 189, 202, 202, 205, 218, 218, 225, 225, 385, 407, 573, 573, 578, 578, 613, 680, 744], "ζ = 1/2": [-28, -28, 27, 27, 47, 47, 55, 55, 56, 94, 94, 136, 140, 140, 158, 173, 173, 188, 188, 202, 202, 206, 206, 217, 217, 230, 230, 383, 408, 573, 573, 578, 578, 612, 681, 744], "ζ = 1": [-27, -27, 34, 34, 49, 49, 67, 67, 88, 88, 99, 115, 141, 149, 149, 157, 157, 188, 190, 203, 203, 206, 213, 216, 216, 233, 233, 382, 409, 573, 573, 578, 578, 611, 681, 744]}}, "density_of_states": {"bin_width_cm-1": 50, "percent_of_modes": [5, 15, 12, 11, 8, 8, 7, 5, 3, 0, 4, 7, 2, 0, 0, 2, 3], "percent_imaginary": 6.4}, "mean_frequency_cm-1": null, "zero_point_energy_meV_per_atom": null, "vibrational_entropy_J_per_K_mol_atoms": null, "isochoric_heat_capacity_J_per_K_mol_atoms": null}, "structure": {"cell": {"a": 4.138, "c": 20.958}, "sites": [["Sr", "2a", 0, 0, 0], ["Sr", "4e", 0, 0, 0.1863], ["Zr", "4e", 0, 0, 0.3999], ["O", "2b", 0, 0, 0.5], ["O", "4e", 0, 0, 0.3007], ["O", "8g", 0, 0.5, 0.0982]], "relaxed_in": "r²SCAN", "starting_structure": "a calculated one from the Materials Project"}, "ground_state": {"method": "r²SCAN", "program": "our DFT code", "energy_above_hull_meV_per_atom": 37, "magnetic_order": "none"}, "notes_on_the_results": {"notes": ["There are imaginary modes at 10 of the 10 wavevectors that were calculated. The lowest calculated mode is 146i cm⁻¹ at q = (1/2, 1/2, 0). It has 95% of its kinetic energy on O. O moves furthest. So the crystal would distort at 0 K, unless zero-point motion prevents it. Heat can make such a structure stable, which harmonic phonons can't show.", "The sums over the modes don't count as values, since they need every mode to be real. With every imaginary mode, which is 6.4% of all, taken as a real one of the same size, the sums over the zone give a mean frequency of 268 cm⁻¹, a zero-point energy of 49.8 meV per atom, and at 298 K an entropy of 29.6 and a heat capacity of 20.9 J/(K·mol of atoms). The lowest gap in the spectrum runs from 424 to 498 cm⁻¹.", "The remaining notes are on the crystal's structure and ground state.", "Another structure of this formula, one built by analogy in space group Ccce, lies 21 meV per atom below the crystal."]}, "run_times": {"this_property": ["Our DFT code, r²SCAN single point, 13 runs (12 atoms, 128 k-points): 10 to 27 s each on 4 vCPUs (AMD EPYC), summing to 5.0 min.", "Our DFT code, r²SCAN single point, 63 runs: from 14 s (24 atoms, 64 k-points) to 47 s (48 atoms, 32 k-points) on 16 vCPUs, summing to 29 min.", "Our DFT code, r²SCAN DFPT permittivity and Born charges with their ground state (12 atoms, 64 k-points, further k-points of its own for the field's response): 13 s on 16 vCPUs (AMD EPYC).", "phonopy, phonon spectrum and thermal properties from given force constants (12 atoms): 4 s on 4 vCPUs (AMD EPYC).", "phonopy, phonon density of states from given force constants (12 atoms): 2 s on 4 vCPUs (AMD EPYC).", "phonopy, phonon dispersion from given force constants (12 atoms): 2 s on 4 vCPUs (AMD EPYC).", "Together these used 8.0 vCPU-hours."]}}